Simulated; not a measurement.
{"formula": "Ba3Co4Si16", "space_group": "I4/mmm", "property": "electric field gradients and quadrupole couplings", "method": {"name": "r²SCAN", "program": "dft", "known_error": "In our tests on 74 crystals, 83 quadrupole couplings of various elements lay typically 10% from the measured ones, and within 25% four times in five, though small ones can be far off."}, "notes": ["The gradients are for atoms at rest. Vzz is the tensor's principal value of largest size. A coupling is the size of eQVzz/h, for the isotope's tabulated quadrupole moment Q (Stone, IAEA, INDC(NDS)-0833, 2021). A site's number counts its element's sites in the structure's order.", "The remaining notes are on the crystal's structure and ground state.", "r²SCAN puts the magnetic metals Cr, Fe and Co too low in energy beside many of their compounds, so one that has been made can seem unstable, most of all where that element is among its competing phases."], "caution": "Some of these results are doubtful; see the notes after them.", "values": {"sites": {"Ba1": {"Vzz_1e21_V_per_m2": 3.69, "asymmetry": 0.0, "isotope": "137Ba", "quadrupole_coupling_size_MHz": 21.1, "highest_NQR_line_MHz": 10.5}, "Ba2": {"Vzz_1e21_V_per_m2": -0.29, "asymmetry": 0.0, "isotope": "137Ba", "quadrupole_coupling_size_MHz": 1.66, "highest_NQR_line_MHz": 0.832}, "Co": {"Vzz_1e21_V_per_m2": -0.97, "asymmetry": 0.3, "Vzz_axis": "at right angles to c", "isotope": "59Co", "quadrupole_coupling_size_MHz": 9.88, "highest_NQR_line_MHz": 2.1}, "Si1": {"Vzz_1e21_V_per_m2": 1.12, "asymmetry": 0.0}, "Si2": {"Vzz_1e21_V_per_m2": 0.11, "asymmetry": 0.0}, "Si3": {"Vzz_1e21_V_per_m2": -0.51, "asymmetry": 0.64}, "Si4": {"Vzz_1e21_V_per_m2": -5.95, "asymmetry": 0.99}}}, "structure": {"cell": {"a": 6.087, "c": 21.351}, "sites": [["Ba", "2a", 0, 0, 0], ["Ba", "4d", 0, 0.5, 0.25], ["Co", "8g", 0, 0.5, 0.0886], ["Si", "4e", 0, 0, 0.1951], ["Si", "4e", 0, 0, 0.3093], ["Si", "8j", 0.2146, 0.5, 0], ["Si", "16m", 0.2454, 0.2454, 0.1253]], "relaxed_in": "r²SCAN", "starting_structure": "a guess, made by putting other elements into a known structure and scaling its cell"}, "ground_state": {"method": "r²SCAN", "program": "dft", "energy_above_hull_meV_per_atom": 215, "magnetic_order": "none"}, "notes_on_the_results": {"notes": ["At Co, a coarser mesh of k-points changes the gradient by 7%.", "By Löwdin's projections, Co's d orbitals hold 8.08 electrons, and dxy + dx²−y² − (dxz + dyz)/2 − dz² is +0.07, with z along the axis of Vzz. These counts move charge from anions to cations, so they compare only between sites with like neighbours, and to about 0.03 electron. A positive imbalance makes Vzz more positive, but uneven p orbitals, which aren't counted, often outweigh it.", "At Ba1, Ba2, Si1, Si2, Si3 and Si4, a coarser mesh of k-points may change the gradient by up to a quarter, or by 0.04 × 10²¹ V/m² where it is small.", "Where the asymmetry is near 1, Vzz's sign and axis say little."]}, "run_times": {"this_property": ["r²SCAN single point with electric field gradients, 2 runs (23 atoms): 12 s (243 k-points) and 14 s (512 k-points) on 16 vCPUs.", "r²SCAN single point (23 atoms, 243 k-points): 17 s on 16 vCPUs (Intel Xeon).", "Together these used 11 vCPU-minutes."]}}